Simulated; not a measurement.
{"formula": "Ge2TeSe", "space_group": "R3m", "property": "point defect", "of": {"defect": "Se on Ge's site", "site": ["Ge", "3a", 0, 0, 0.17]}, "method": {"name": "HSE06 supercell at one k-point, with the atoms held where r²SCAN+rVV10 left them after a search in PBEsol, and corrected for its size", "program": "VASP 6.6.1, with our DFT code for the band gap and the permittivities, our DFT code for the step to the valence-band top, and pydefect 0.10.1 for the correction", "known_error": "This sort of defect wasn't checked systematically, but donors' levels deeper than 0.1 eV were 0.3 eV from measured ones on average, and anion vacancies' 0.5 eV. Any check of this hybrid's levels against measurement, here or in the notes, used r²SCAN's step from the supercell's highest filled level to the valence-band top. None was repeated with the hybrid's own step, which is used here. That step is calculated in our DFT code, and is taken to be the same in VASP. At its one k-point the perfect supercell has relaxed to a structure that differs by 0.08 Å (root mean square) from the crystal's own cell. The band edges are that cell's, and the supercell's may differ, so the levels' places in the gap are less sure."}, "notes": ["Charges from +2 to −4 were calculated, in a supercell of 48 atoms whose images lie 11.4 Å apart. There, at one mean-value k-point, away from Γ, VASP relaxed 25 defect structures with PBEsol, and then, with r²SCAN+rVV10, the best at each charge that the defect held. A relaxation stops, often at its first step in the second functional, once it is predicted to gain under 4 meV more in the first or 8 meV in the second, and that gain is counted. One that runs out of steps may have up to 50 meV left. The size correction (after Kumagai and Oba) uses a static permittivity of 16 to 26 by axis. Of two sites it is on the one that is lowest at a charge of +2, by 0.42 eV in PBEsol. Its other charges were started only there, and on another site its levels may differ.", "Only the nearest neighbours are listed, so longer bonds may be left out.", "The remaining notes are on the crystal's structure and ground state.", "With spin–orbit coupling a gap in r²SCAN+rVV10 is usually too narrow, so it needn't be nearer the real one than the gap without."], "caution": "Some of these results are doubtful; see the notes after them.", "values": {"host_band_gap_eV": 0.45, "stable_charges": [0, -2, -4], "further_charges_may_be_stable": true, "transition_levels": [{"charges": "0/-2", "above_valence_band_eV": 0.1, "below_conduction_band_eV": 0.36}, {"charges": "-2/-4", "above_valence_band_eV": 0.33, "below_conduction_band_eV": 0.12}]}, "structure": {"cell": {"a": 3.941, "c": 23.933}, "sites": [["Ge", "3a", 0, 0, 0], ["Ge", "3a", 0, 0, 0.17], ["Te", "3a", 0, 0, 0.5681], ["Se", "3a", 0, 0, 0.3864]], "relaxed_in": "r²SCAN+rVV10", "starting_structure": "a calculated one from the Alexandria database"}, "ground_state": {"method": "r²SCAN+rVV10", "program": "our DFT code", "energy_above_hull_meV_per_atom": 85, "magnetic_order": "none"}, "notes_on_the_results": {"notes": ["VASP then ran HSE06 on four of the defect's structures and on the perfect cell, with the atoms held. Those are the states that were stable in r²SCAN or might become so, and the hybrid hasn't tested any other charge. The valence-band top is the perfect cell's highest level, moved by HSE06's own step from its k-point to the true top, and the gap of 0.5 eV is HSE06's by our DFT code. These values leave out spin–orbit coupling, which narrows the ground state's gap by 0.14 eV. The step from the perfect cell's highest filled level to the valence-band top is 0.51 eV, by two HSE06 runs in our DFT code on r²SCAN+rVV10's structures: the perfect supercell at its one k-point, and the crystal's own cell on a k-mesh. Having only one k-point shifts that level, usually downwards through the exact exchange, and counting the step from it cancels that error.", "As the Fermi level rises through the gap, the defect's charge goes from 0 to −2, then −4. (0/−2) lies 0.10 eV above the valence-band top and 0.36 eV below the conduction-band bottom. It takes more than one electron at once, but there the charge −1 lies 0.05 eV higher by a hydrogen-like estimate, so near that a negative U isn't shown. (−2/−4) lies 0.33 eV above the valence-band top and 0.12 eV below the conduction-band bottom. It takes more than one electron at once (negative U), and there the charge −3 lies 0.15 eV higher by a hydrogen-like estimate. No positive state was found to be stable in the gap.", "Counting from the valence-band top, the study from r²SCAN+rVV10's energies, in the same gap, has (0/−2) at 0.07 eV; (−2/−4) at 0.28 eV.", "At a charge of 0, it has 2 Te at 2.69 to 2.75 Å, 2 Se at 3.08 to 3.19 Å and 1 Ge at 3.18 Å, where Ge had 3 Te at 2.75 Å (of which 1 Te is now 3.79 Å away), and lies 1.0 Å off the site. At a charge of −2, it has 2 Ge at 2.63 to 2.77 Å, 1 Te at 2.73 Å and 2 Se at 3.14 to 3.20 Å, where Ge had 3 Te at 2.75 Å (of which 2 Te are now 3.34 to 4.10 Å away), and lies 1.4 Å off the site. At a charge of −4, it has 3 Ge at 2.52 to 2.60 Å, where Ge had 3 Te at 2.75 Å (of which 3 Te are now 3.30 to 4.22 Å away), and lies 1.5 Å off the site, and 2 Ge atoms have moved 0.7 to 0.8 Å towards the defect's site.", "That near the conduction-band bottom, and at so high a charge, (−2/−4) may not lie in the gap at all, given the error of the correction for the cell's size.", "The remaining notes are on the crystal's structure and ground state.", "Another structure of this formula, one from the Materials Project in space group R-3m, whose strongest bonds, judged by their lengths, form a three-dimensional network, lies 11 meV per atom below the crystal.", "In r²SCAN+rVV10, a gap as narrow as this crystal's is often half the real one, or less."]}, "run_times": {"this_property": ["Our DFT code, r²SCAN single point, 2 runs (4 atoms): 5 s (100 k-points) and 7 s (432 k-points) on 4 vCPUs (AMD EPYC).", "Our DFT code, r²SCAN single point with band energies, 6 runs (4 atoms, 256 k-points): from 6 s (bands at 23 k-points) to 10 s (bands at 152 k-points) on 4 vCPUs (AMD EPYC), summing to 45 s.", "Our DFT code, HSE06 single point with band energies (4 atoms, 196 k-points, bands at 6 k-points): 80 s on 16 vCPUs (AMD EPYC).", "Our DFT code, r²SCAN DFPT Γ-point phonons, permittivity and Born charges with their ground state (4 atoms, 256 k-points, 864-point k-mesh for the density and further k-points of its own for the field's response): 37 s on 16 vCPUs (AMD EPYC).", "pydefect, finite-size charge corrections, 30 runs: 2 to 3 s each on 4 vCPUs (AMD EPYC), summing to 78 s.", "Our DFT code, HSE06 single point of the perfect supercell for the step to the valence-band top (48 atoms, 1 k-point): 19 s on 16 vCPUs (Intel Xeon).", "Our DFT code, HSE06 single point with band edges for the step to the valence-band top (4 atoms, 256 k-points): 14 s on 16 vCPUs (Intel Xeon).", "Its runs, timed or not, include those on the perfect crystal, and the semilocal search for the defect's structures."]}}